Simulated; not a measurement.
{"formula": "RbCaMn2Br8", "space_group": "P-3", "property": "relaxed structure and formation energy", "method": {"name": "r²SCAN+U+rVV10 (U = 1.7 eV on Mn)", "program": "dft", "known_error": "On oxides and halides with a U in our tests, it missed measured formation enthalpies by 0.03 eV per atom and volumes by 2% on average. Its competing phases and elements may have used any of our builds. Put on one zero, their energies agreed within 0.13 meV per atom in nine of ten, but about one magnetic run in fifty ended in another state."}, "notes": ["A learned potential took the relaxation's first steps, and DFT finished it. No distortion of lower symmetry was looked for, except any that an order of spins or orbitals brings, so the crystal may be unstable against one.", "The hull is built from a list of measured and predicted phases of these elements, in the same method. Most of those were relaxed by a learned potential and then loosely by DFT, which in a few left the potential's cell as it was.", "The energies of the metals with a U, and of O₂, F₂ and Cl₂, each have a shift that is fitted to measured formation enthalpies.", "The states at the Fermi level are averaged over about 0.1 eV.", "A label such as Br1 counts that element's sites, in the structure's order.", "The formation energy is relative to bcc Rb, fcc Ca, Mn's fitted energy and solid Br₂.", "Our list of phases has no other structure of this formula, so none was compared.", "r²SCAN+U+rVV10 can choose the wrong magnetic order, or give one to a crystal that really has none."], "caution": "Some of these results are doubtful; see the notes after them.", "structure": {"cell": {"a": 6.798, "c": 9.716}, "sites": [["Rb", "1a", 0, 0, 0], ["Ca", "1b", 0, 0, 0.5], ["Mn", "2d", "1/3", "2/3", 0.2487], ["Br", "2d", "1/3", "2/3", -0.0028], ["Br", "6g", 0.0218, 0.3442, 0.6794]], "relaxed_in": "r²SCAN+U+rVV10 (U = 1.7 eV on Mn)", "before_relaxation": {"source": "a calculated one from the Alexandria database", "space_group": "P-3", "cell": {"a": 7.031, "c": 9.998}, "sites": [["Rb", "1a", 0, 0, 0], ["Ca", "1b", 0, 0, 0.5], ["Mn", "2d", "1/3", "2/3", 0.256], ["Br", "2d", "1/3", "2/3", 0.0172], ["Br", "6g", 0.0023, 0.3302, 0.6784]]}}, "values": {"formation_energy_eV_per_atom": -1.44, "energy_above_hull_meV_per_atom": 117, "band_gap_eV": 0.0, "states_at_fermi_level_per_eV_per_atom": 0.8, "unenhanced_sommerfeld_coefficient_mJ_per_K2_per_mol_of_atoms": 1.88, "density_g_per_cm3": 3.74, "volume_Å3_per_atom": 32.4, "magnetic_order": "ferromagnetic", "kind_of_order_is_decided_in_this_method": true, "net_moment_μB_per_formula_unit": 9.0, "dimensions_of_bonding": 3, "is_polar": false, "nearest_neighbours_Å": {"Mn–Br": 2.44, "Ca–Br": 2.86, "Rb–Br": 3.85}, "neighbours": {"Rb": "12 Br (6 at 3.85 and 6 at 3.92 Å) [RbBr₁₂ cuboctahedron]", "Ca": "6 Br at 2.86 Å [CaBr₆ octahedron, angles 87 to 93°]", "Mn": "4 Br (1 at 2.44 and 3 at 2.48 Å) [MnBr₄ tetrahedron, angles 106 to 112°]", "Br1": "1 Mn at 2.44 Å and 3 Rb at 3.92 Å", "Br2": "1 Mn at 2.48 Å, 1 Ca at 2.86 Å and 1 Rb at 3.85 Å"}, "lowest_mixture_of_other_formulas": [{"formula": "MnBr2", "space_group": "P-3m1", "share_of_atoms": 0.5, "formation_energy_eV_per_atom": -1.26}, {"formula": "RbCaBr3", "space_group": "Cmcm", "share_of_atoms": 0.208, "formation_energy_eV_per_atom": -2.219, "structure_is_by_analogy": true}, {"formula": "RbBr3", "space_group": "Pnma", "share_of_atoms": 0.167, "formation_energy_eV_per_atom": -1.063, "structure_is_by_analogy": true}, {"formula": "CaBr2", "space_group": "R-3m", "share_of_atoms": 0.125, "formation_energy_eV_per_atom": -2.298, "structure_is_from": "Alexandria"}], "energy_above_that_mixture_meV_per_atom": 117}, "notes_on_the_results": {"notes": ["Through its 6 Br, Ca shares corners with 6 Mn. Through its 4 Br, Mn shares corners with 3 Ca. That count leaves out Rb.", "The CaBr₂ in the mixture lies 7 meV per atom below a measured form, which is in space group Pnnm (COD 4031227).", "Occupations of the d shells' natural orbitals, out of 1 for each spin, with U = 1.7 eV on Mn: Mn, majority 1.00 × 2, 0.97 × 3 and minority 0.09, 0.08 × 2, 0.04 × 2.", "The electrons with a U may settle in several states, and this is the lowest that a search found in this cell.", "Its Fermi level lies about 0.1 eV below a gap of about 4.0 eV, with 1 hole between them for every 12 atoms.", "The crystal comes out as a metal with its U, which suits insulators: a U favours moments, and an order of charges or orbitals that would open a gap can be missed."]}, "run_times": {"relaxation_and_ground_state": ["The learned potential PET-OMat, first guess at the structure, which DFT may not use (12 atoms): 9 s on 4 vCPUs (AMD EPYC).", "r²SCAN+U+rVV10 single point, 7 runs (12 atoms, spin-polarised): from 17 s (18 k-points, light settings) to 31 s (48 k-points, light settings) on 4 vCPUs (Intel Xeon), summing to 2.5 min.", "r²SCAN+U+rVV10 single point, 9 runs (spin-polarised, light settings): from 7 s (12 atoms, 36 k-points) to 41 s (24 atoms, 36 k-points) on 16 vCPUs, summing to 3.1 min.", "r²SCAN+U+rVV10 search for the lowest filling of the orbitals, 2 runs (12 atoms, 9 k-points, spin-polarised, light settings): 31 to 39 s each on 4 vCPUs (Intel Xeon).", "r²SCAN+U+rVV10 relaxation, 3 runs (spin-polarised): from 15 s (12 atoms, 288 k-points, 2 steps) to 86 s (24 atoms, 144 k-points, 6 steps) on 16 vCPUs, summing to 2.1 min.", "r²SCAN+U+rVV10 single point with band energies, 2 runs (12 atoms, 288 k-points, spin-polarised): 35 s (bands at 29 k-points) and 63 s (bands at 116 k-points) on 16 vCPUs (Intel Xeon).", "Together these used 2.1 vCPU-hours."]}}